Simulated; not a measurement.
{"formula": "Ir5ZnIn2B2", "space_group": "P4/mbm", "property": "relaxed structure and formation energy", "method": {"name": "r²SCAN", "program": "our DFT code", "known_error": "On alloys and other crystals with few anions or none in our tests, it missed measured formation enthalpies by 0.05 eV per atom and volumes by 1.5% on average. Its competing phases and elements may have used any of our builds. Put on one zero, their energies agreed within 0.13 meV per atom in nine of ten, but about one magnetic run in fifty ended in another state."}, "notes": ["A learned potential took the relaxation's first steps, and DFT finished it. No distortion of lower symmetry was looked for, except any that an order of spins or orbitals brings, so the crystal may be unstable against one.", "The values with spin–orbit coupling rest on a further run, with no atom moved. All the others leave it out. In our tests on six compounds, our DFT code and VASP differed by 0.01 eV per atom on average in the coupling's effect on the formation energy.", "The hull is built from a list of measured and predicted phases of these elements, in the same method. Most of those were relaxed by a learned potential and then loosely by DFT, which in a few left the potential's cell as it was.", "In our tests the cohesive energies of 22 transition metals missed by 0.4 eV per atom on average, and a compound carries its elements' errors in proportion.", "The states at the Fermi level are averaged over about 0.1 eV.", "A label such as Ir1 counts that element's sites, in the structure's order.", "Our list of phases has no other structure of this formula, so none was compared."], "values": {"formation_energy_eV_per_atom": -0.235, "energy_above_hull_meV_per_atom": 58, "cohesive_energy_eV_per_atom": 5.66, "band_gap_eV": 0.0, "states_at_fermi_level_per_eV_per_atom": 0.13, "unenhanced_sommerfeld_coefficient_mJ_per_K2_per_mol_of_atoms": 0.31, "density_g_per_cm3": 15.71, "volume_Å3_per_atom": 13.51, "magnetic_order": "none", "formation_energy_with_spin_orbit_eV_per_atom": -0.209, "band_gap_with_spin_orbit_eV": 0.0, "states_at_fermi_level_with_spin_orbit_per_eV_per_atom": 0.14, "dimensions_of_bonding": 3, "is_polar": false, "nearest_neighbours_Å": {"Ir–B": 2.17, "Ir–Zn": 2.63, "In–B": 2.65}, "neighbours": {"Ir1": "4 B at 2.26 Å, 6 Ir (4 at 2.79 and 2 at 2.96 Å) and 4 In at 2.82 Å", "Ir2": "2 B at 2.17 Å (86° apart), 2 Zn at 2.63 Å, 6 Ir at 2.79 to 3.08 Å and 4 In (2 at 2.85 and 2 at 2.97 Å)", "Zn": "8 Ir at 2.63 Å and 2 Zn at 2.96 Å", "In": "3 B (1 at 2.65 and 2 at 2.95 Å), 10 Ir (2 at 2.82, 4 at 2.85 and 4 at 2.97 Å) and 2 In at 2.96 Å", "B": "6 Ir (4 at 2.17 and 2 at 2.26 Å) and 3 In (1 at 2.65 and 2 at 2.95 Å)"}, "shortest_distances_of_other_pairs_Å": {"Zn–In": 3.52}, "lowest_mixture_of_other_formulas": [{"formula": "Ir9In5B4", "space_group": "P-62m", "share_of_atoms": 0.386, "formation_energy_eV_per_atom": -0.293, "structure_is_from": "the Materials Project"}, {"formula": "Ir11Zn6B5", "space_group": "Pmm2", "share_of_atoms": 0.367, "formation_energy_eV_per_atom": -0.313, "structure_is_from": "the Materials Project"}, {"formula": "Ir3In3B", "space_group": "P-62m", "share_of_atoms": 0.217, "formation_energy_eV_per_atom": -0.304, "structure_is_from": "our own calculations"}, {"formula": "Ir", "share_of_atoms": 0.031}], "energy_above_that_mixture_meV_per_atom": 58}, "structure": {"cell": {"a": 9.559, "c": 2.957}, "sites": [["Ir", "2c", 0, 0.5, 0.5], ["Ir", "8j", 0.0705, 0.2166, 0.5], ["Zn", "2a", 0, 0, 0], ["In", "4g", 0.1779, 0.6779, 0], ["B", "4g", 0.3736, 0.8736, 0]], "relaxed_in": "r²SCAN", "before_relaxation": {"source": "a calculated one from the Alexandria database", "space_group": "P4/mbm", "cell": {"a": 9.661, "c": 2.975}, "sites": [["Ir", "2c", 0, 0.5, 0.5], ["Ir", "8j", 0.0702, 0.2172, 0.5], ["Zn", "2a", 0, 0, 0], ["In", "4g", 0.1779, 0.6779, 0], ["B", "4g", 0.3739, 0.8739, 0]]}}, "notes_on_the_results": {"notes": ["The formation energy is relative to fcc Ir, hcp Zn, tetragonal In and α-rhombohedral B.", "No lower state came from starting with parallel spins.", "Its electrons could fill whole bands, but these overlap the next by at least 1.77 eV."]}, "run_times": {"relaxation_and_ground_state": ["The learned potential PET-MAD, first guess at the structure, which DFT may not use (20 atoms): 12 s on 4 vCPUs (AMD EPYC).", "Our DFT code, r²SCAN single point, 4 runs (20 atoms): from 23 s (112 k-points, light settings) to 39 s (112 k-points, spin-polarised, light settings) on 4 vCPUs (Intel Xeon), summing to 2.2 min.", "Our DFT code, r²SCAN single point (20 atoms, 324 k-points): 29 s on 16 vCPUs (Intel Xeon).", "Our DFT code, r²SCAN relaxation, 2 runs (20 atoms): 28 s (144 k-points, 5 steps) and 28 s (324 k-points, 3 steps) on 16 vCPUs (Intel Xeon).", "Our DFT code, r²SCAN single point with band energies (20 atoms, 162 k-points, bands at 114 k-points): 29 s on 16 vCPUs (Intel Xeon).", "Our DFT code, r²SCAN single point with density of states (20 atoms, 90 k-points, 720-point k-mesh for the density of states): 20 s on 16 vCPUs (Intel Xeon).", "Our DFT code, r²SCAN+SOC single point with density of states (20 atoms, 90 k-points, 720-point k-mesh for the density of states): 79 s on 16 vCPUs (Intel Xeon).", "Together these used 66 vCPU-minutes."]}}